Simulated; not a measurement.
{"formula": "ZrVFe", "space_group": "Imma", "property": "relaxed structure and formation energy", "method": {"name": "r²SCAN", "program": "dft", "known_error": "On magnetic metals in our tests, it missed measured formation enthalpies by 0.08 eV per atom and volumes by 2% on average. Its competing phases and elements may have used one too. Put on one zero, their energies agreed within 0.13 meV per atom in nine of ten, but about one magnetic run in fifty ended in another state."}, "notes": ["A learned potential took the relaxation's first steps, and DFT finished it. No distortion of lower symmetry was looked for, except any that an order of spins or orbitals brings, so the crystal may be unstable against one.", "The hull is built from a list of measured and predicted phases of these elements, in the same method. Most of those were relaxed by a learned potential and then loosely by DFT, which in a few left the potential's cell as it was.", "In our tests the cohesive energies of 22 transition metals missed by 0.4 eV per atom on average, and a compound carries its elements' errors in proportion.", "The states at the Fermi level are averaged over about 0.1 eV.", "The formation energy is relative to ω-Zr (lower in r²SCAN than its usual form), bcc V and ferromagnetic bcc Fe.", "r²SCAN puts the magnetic metals Cr, Fe and Co too low in energy beside many of their compounds, so one that has been made can seem unstable, most of all where that element is among its competing phases. In our tests, the formation energies of CoSb, Co₂P, Zr₂Co, HfCo₂, FeGe, FeSi and Cr₃Si lay about 0.1 to 0.2 eV per atom above measured ones, but those of Pt's alloys with Cr or Fe (CrPt₃, FePt, FePt₃ and Fe₃Pt) lay about as far below.", "r²SCAN can give a metal moments that are too large, or that the real one lacks, and can choose the wrong order."], "caution": "Some of these results are doubtful; see the notes after them.", "structure": {"cell": {"a": 5.201, "b": 5.107, "c": 7.137}, "sites": [["Zr", "4e", 0, 0.25, 0.6272], ["V", "4c", 0.25, 0.25, 0.25], ["Fe", "4a", 0, 0, 0]], "relaxed_in": "r²SCAN", "before_relaxation": {"source": "a calculated one from the Alexandria database", "space_group": "Imma", "cell": {"a": 5.109, "b": 5.174, "c": 6.935}, "sites": [["Zr", "4e", 0, 0.25, 0.6297], ["V", "4c", 0.25, 0.25, 0.25], ["Fe", "4a", 0, 0, 0]]}}, "values": {"formation_energy_eV_per_atom": -0.107, "energy_above_hull_meV_per_atom": 0, "cohesive_energy_eV_per_atom": 5.12, "band_gap_eV": 0.0, "states_at_fermi_level_per_eV_per_atom": 0.69, "unenhanced_sommerfeld_coefficient_mJ_per_K2_per_mol_of_atoms": 1.63, "density_g_per_cm3": 6.94, "volume_Å3_per_atom": 15.8, "magnetic_order": "ferrimagnetic", "kind_of_order_is_decided_in_this_method": false, "net_moment_μB_per_formula_unit": 0.46, "dimensions_of_bonding": 3, "is_polar": false, "nearest_neighbours_Å": {"V–Fe": 2.55, "Zr–Fe": 2.95}, "neighbours": {"Zr": "6 Fe (2 at 2.95 and 4 at 3.04 Å), 6 V (2 at 2.99 and 4 at 3.00 Å) and 4 Zr (2 at 3.13 and 2 at 3.14 Å)", "V": "4 Fe at 2.55 Å, 2 V at 2.60 Å and 6 Zr (2 at 2.99 and 4 at 3.00 Å) [icosahedron]", "Fe": "4 V at 2.55 Å, 2 Fe at 2.55 Å and 6 Zr (2 at 2.95 and 4 at 3.04 Å) [icosahedron]"}, "lowest_mixture_of_other_formulas": [{"formula": "Zr3V4Fe2", "space_group": "P-1", "share_of_atoms": 0.75, "formation_energy_eV_per_atom": -0.073, "structure_is_from": "the Materials Project"}, {"formula": "ZrFe2", "space_group": "Fd-3m", "share_of_atoms": 0.25, "formation_energy_eV_per_atom": -0.199, "structure_is_from": "the Materials Project"}], "energy_above_that_mixture_meV_per_atom": -3}, "notes_on_the_results": {"notes": ["Another structure of this formula, one from the Materials Project in space group Amm2, lies 11 meV per atom above the crystal.", "The relaxed crystal is itself among the listed phases, one from Alexandria.", "The magnetic order is undecided, since the lowest states are too close to rank with confidence."]}, "run_times": {"relaxation_and_ground_state": ["The learned potential PET-OMat, first guess at the structure, which DFT may not use (6 atoms): 12 s on 4 vCPUs (Intel Xeon).", "r²SCAN single point, 4 runs (6 atoms, spin-polarised): from 23 s (5×5×5 k-mesh) to 4.0 min (432 k-points, light settings) on 4 vCPUs (AMD EPYC), summing to 8.7 min.", "r²SCAN single point, 3 runs (spin-polarised, light settings): from 40 s (12 atoms, 256 k-points) to 45 s (6 atoms, 8×8×8 k-mesh) on 16 vCPUs (AMD EPYC), summing to 2.1 min.", "r²SCAN relaxation, 2 runs (spin-polarised): 15 s (6 atoms, 432 k-points, 7 steps) and 27 s (12 atoms, 240 k-points, 5 steps) on 16 vCPUs (AMD EPYC).", "r²SCAN relaxation, 3 runs (6 atoms, 432 k-points): from 10 s (2 steps) to 32 s (7 steps) on 4 vCPUs (AMD EPYC), summing to 53 s.", "r²SCAN single point, 5 runs (6 atoms): from 13 s (8×8×8 k-mesh, light settings) to 47 s (10×10×10 k-mesh, spin-polarised) on 4 vCPUs (AMD EPYC), summing to 2.1 min.", "r²SCAN single point, 9 runs (spin-polarised): from 16 s (12 atoms, 256 k-points, light settings) to 35 s (12 atoms, 500 k-points) on 16 vCPUs (AMD EPYC), summing to 3.1 min.", "r²SCAN relaxation, 2 runs (6 atoms, 432 k-points, spin-polarised): 9.3 min (12 steps) and 9.8 min (11 steps) on 16 vCPUs (AMD EPYC).", "r²SCAN single point with band energies (6 atoms, 10×10×10 k-mesh, bands at 371 k-points, spin-polarised): 19 s on 16 vCPUs (AMD EPYC).", "Together these used 7.6 vCPU-hours."]}}